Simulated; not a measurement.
{"formula": "C15H11FO", "space_group": "Cc", "property": "spin–orbit splittings at the band edges", "method": {"name": "r²SCAN with spin–orbit coupling", "program": "dft", "known_error": "In our tests on 11 semiconductors with no atom heavier than tellurium, r²SCAN's split-off energies were typically 5% under the measured ones (in Carrier and Wei, arXiv:cond-mat/0403409), while its gaps are usually too narrow, and its spin splittings have had only one test against measurement (Sakano et al., arXiv:1205.3005)."}, "notes": ["The bands, and so the gap, were made self-consistent with spin–orbit coupling, with no atom moved.", "Coordinates of k are in the reciprocal axes of the conventional cell.", "The remaining notes are on the crystal's structure and ground state.", "In a crystal of molecules, the gap in r²SCAN+rVV10 was typically 35 to 45% narrower than by G₀W₀ in our tests."], "structure": {"cell": {"a": 24.689, "b": 5.624, "c": 7.518, "beta": 94.04}, "sites": [["C", "4a", 0, 0.0077, 0], ["C", "4a", 0.0202, 0.44, 0.1722], ["C", "4a", 0.0519, 0.0735, 0.0633], ["C", "4a", 0.0632, 0.2871, 0.1494], ["C", "4a", 0.1729, 0.268, 0.8656], ["C", "4a", 0.194, 0.4532, 0.9723], ["C", "4a", 0.205, 0.0724, 0.8319], ["C", "4a", 0.247, 0.4415, 0.0462], ["C", "4a", 0.2581, 0.0603, 0.9063], ["C", "4a", 0.2796, 0.2447, 0.0143], ["C", "4a", 0.3356, 0.2406, 0.1026], ["C", "4a", 0.3723, 0.0439, 0.0643], ["C", "4a", 0.4241, 0.0525, 0.1326], ["C", "4a", 0.4574, 0.3387, 0.5249], ["C", "4a", 0.4669, 0.1185, 0.6096], ["H", "4a", 0.0275, 0.3917, 0.7403], ["H", "4a", 0.1044, 0.3295, 0.1977], ["H", "4a", 0.1314, 0.2757, 0.8084], ["H", "4a", 0.1692, 0.3933, 0.4981], ["H", "4a", 0.189, 0.0709, 0.2473], ["H", "4a", 0.2639, 0.4174, 0.6311], ["H", "4a", 0.282, 0.0959, 0.3811], ["H", "4a", 0.3577, 0.1029, 0.4809], ["H", "4a", 0.4166, 0.3902, 0.4772], ["H", "4a", 0.4358, 0.2088, 0.2108], ["H", "4a", 0.4935, 0.3386, 0.9333], ["O", "4a", 0.3501, 0.3998, 0.2082], ["F", "4a", 0.0931, 0.0794, 0.5414]], "relaxed_in": "r²SCAN+rVV10", "starting_structure": "a measured one from the Crystallography Open Database"}, "values": {"r²SCAN_gap_without_the_coupling_eV": 2.58, "r²SCAN_gap_with_the_coupling_eV": 2.58, "valence_top_at": "near k = (0.04, 0.29, 0)", "conduction_bottom_at": "Γ", "valence_spin_splitting_meV": 2, "conduction_spin_splitting_meV": 0, "conduction_spin_splitting_coefficient_α_eV_Å": "under 0.05"}, "ground_state": {"method": "r²SCAN+rVV10", "program": "dft", "energy_above_hull_meV_per_atom": 218, "magnetic_order": "none"}, "notes_on_the_results": {"notes": ["Without the coupling, neither edge is a threefold level that lies clear of the other bands, so no split-off energy is given.", "Spins at the valence edge: the band's two branches lie 2.4 meV apart. The edge is a valley away from the k-points at which time reversal makes them meet, so it has no linear coefficient.", "Spins at the conduction edge: the band's two branches lie within 1 meV of each other. Near Γ they have no splitting that is linear in k, or one with a coefficient under 0.05 eV Å."]}, "run_times": {"this_property": ["r²SCAN single point, 2 runs (56 atoms): 10 s (25 k-points) and 21 s (80 k-points) on 16 vCPUs (AMD EPYC).", "r²SCAN single point with band energies, 2 runs (56 atoms, 25 k-points): 19 s (bands at 27 k-points) and 25 s (bands at 55 k-points) on 16 vCPUs (AMD EPYC).", "r²SCAN+SOC single point with band energies (56 atoms, 25 k-points, with a search for the band edges over many further k-points): 93 s on 16 vCPUs (AMD EPYC).", "Together these used 45 vCPU-minutes."]}}